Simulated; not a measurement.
{"formula": "NbTe3", "space_group": "Cmcm", "property": "electric field gradients and quadrupole couplings", "method": {"name": "r²SCAN+rVV10", "program": "dft", "known_error": "In our tests on 74 crystals, 83 quadrupole couplings of various elements lay typically 10% from the measured ones, and within 25% four times in five, though small ones can be far off."}, "notes": ["The gradients are for atoms at rest. Vzz is the tensor's principal value of largest size. A coupling is the size of eQVzz/h, for the isotope's tabulated quadrupole moment Q (Stone, IAEA, INDC(NDS)-0833, 2021). A site's number counts its element's sites in the structure's order.", "Spin–orbit coupling is left out, which can move the gradients at and beside Te. In our tests it moved some heavy elements' by next to nothing, and Bi's in Bi₂Se₃ by over half."], "caution": "Some of these results are doubtful; see the notes after them.", "structure": {"cell": {"a": 3.638, "b": 13.539, "c": 8.71}, "sites": [["Nb", "4c", 0, 0.238, 0.25], ["Te", "4c", 0, 0.5807, 0.25], ["Te", "8f", 0, 0.1488, 0.5649]], "relaxed_in": "r²SCAN+rVV10", "starting_structure": "a calculated one from the Alexandria database"}, "values": {"sites": {"Nb": {"Vzz_1e21_V_per_m2": 0.63, "asymmetry": 0.78, "Vzz_axis": "along a", "isotope": "93Nb", "quadrupole_coupling_size_MHz": 4.89, "highest_NQR_line_MHz": 0.774}, "Te1": {"Vzz_1e21_V_per_m2": -19.0, "asymmetry": 0.18}, "Te2": {"Vzz_1e21_V_per_m2": 16.1, "asymmetry": 0.7}}}, "ground_state": {"method": "r²SCAN+rVV10", "program": "dft", "energy_above_hull_meV_per_atom": 17, "magnetic_order": "none"}, "notes_on_the_results": {"notes": ["At Nb, a coarser mesh of k-points changes the gradient by 8%.", "By Löwdin's projections, Nb's d orbitals hold 4.33 electrons, and dxy + dx²−y² − (dxz + dyz)/2 − dz² is −0.01, with z along the axis of Vzz. These counts move charge from anions to cations, so they compare only between sites with like neighbours, and to about 0.03 electron. A positive imbalance makes Vzz more positive, but uneven p orbitals, which aren't counted, often outweigh it.", "At Te1 and Te2, a coarser mesh of k-points may change the gradient by up to a quarter, or by 0.04 × 10²¹ V/m² where it is small."]}, "run_times": {"this_property": ["r²SCAN+rVV10 single point with electric field gradients, 2 runs (8 atoms): 12 s (864 k-points) and 19 s (1,800 k-points) on 16 vCPUs (AMD EPYC).", "r²SCAN+rVV10 single point (8 atoms, 450 k-points): 11 s on 16 vCPUs (AMD EPYC).", "Together these used 11 vCPU-minutes."]}}